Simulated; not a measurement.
{"formula": "FrKTl2Cl8", "space_group": "I-4", "property": "refractive index and optical absorption", "method": {"name": "r²SCAN+rVV10 by independent particles, moved to HSE06's gap, without excitons, local fields, phonons or spin–orbit coupling", "program": "dft", "known_error": "In our tests on 54 crystals with direct gaps over 1.2 eV, it missed the refractive index measured below the gap by 3% on average, while Abbe numbers were about a quarter too high, and absorption near the edge was often only half the measured."}, "notes": ["The onsets share the error of HSE06's gap. In our tests on 150 semiconductors to which it gave 1 to 4 eV, HSE06 missed the measured gap by 0.3 eV on average, and was up to about 1 eV too narrow in ionic ones.", "The remaining notes are on the crystal's structure and ground state.", "Nearly all the compounds of Fr from which the hull is built are copies of like elements' compounds, so a missing competing phase is likelier than usual.", "The gap of a halide in r²SCAN+rVV10 is typically 25 to 35% too narrow, by our tests."], "caution": "Some of these results are doubtful; see the notes after them.", "structure": {"cell": {"a": 7.186, "c": 15.408}, "sites": [["Fr", "2a", 0, 0, 0], ["K", "2c", 0, 0.5, 0.25], ["Tl", "2b", 0, 0, 0.5], ["Tl", "2d", 0, 0.5, 0.75], ["Cl", "8g", 0.1504, 0.2359, 0.4081], ["Cl", "8g", 0.1823, 0.7287, 0.8325]], "relaxed_in": "r²SCAN+rVV10", "starting_structure": "a guess, made by putting other elements into another crystal's structure, with its cell estimated from like compounds, by learned potentials and a fit to DFT's volumes"}, "values": {"refractive_index_at_long_wavelengths": 1.76, "electronic_permittivity": 3.09, "refractive_index_at_589_nm": 1.81, "refractive_index_at_589_nm_by_polarisation": {"across c": 1.81, "along c": 1.79}, "birefringence_at_long_wavelengths": 0.02, "birefringence_at_589_nm": 0.022, "abbe_number": 20, "onset_of_direct_absorption_at_1_per_μm_eV": 3.77, "onset_above_band_gap_eV": 0.01, "onset_of_direct_absorption_at_10_per_μm_eV": 4.11, "direct_absorption_at_589_nm_per_μm": 0, "efficiency_of_an_ideal_solar_cell_0.5_μm_thick_by_direct_absorption_percent": 0.3}, "ground_state": {"method": "r²SCAN+rVV10", "program": "dft", "energy_above_hull_meV_per_atom": 40, "magnetic_order": "none"}, "notes_on_the_results": {"notes": ["Every transition is moved up by 0.91 eV, which makes the least direct gap 3.77 eV, as in HSE06. That is also its band gap.", "The transition across r²SCAN+rVV10's least direct gap, at Γ, is allowed: its Kane energy 2|p|²/m is 1.85 eV, as a mean over polarisations (1.8 across c and 2.0 along c). That is summed over the 3 transitions within about 0.03 eV of the lowest.", "Up to 11 eV, the mean ε₂, smoothed by 0.1 eV, has peaks of 2.2 at 4.8 eV, 3.7 at 5.9 eV and 4.1 at 9.2 eV.", "Spin–orbit coupling, which is left out, narrows the least direct gap by 0.07 eV, and may move the onsets by as much."]}, "run_times": {"this_property": ["HSE06 single point with band energies (12 atoms, 32 k-points, bands at 2 k-points): 26 s on 32 vCPUs (Intel Xeon).", "r²SCAN+rVV10 single point with independent-particle optics, 2 runs (12 atoms, 4×4×4 k-mesh): 1.8 min (1 k-point for the optics, 29 empty bands) and 9.3 min (69 empty bands, k·p interpolation between the k-points) on 4 vCPUs (Intel Xeon).", "Together these used 59 vCPU-minutes."]}}